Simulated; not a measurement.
{"property": "adsorption energy", "adsorbate": "AlHMe2", "adsorbate_name": "hydridodimethylaluminium", "adsorbate_formula": "C2H7Al", "surface": "bare CoSi₂(111), ending in a Si–Co–Si trilayer", "series": ["Adsorption of compounds of Al on bare CoSi₂(111), ending in a Si–Co–Si trilayer, changing the ligands", "Adsorption of AlHMe2 on bare silicides and aluminides, changing the compound"], "definition": "The energy of the slab with one adsorbate, less those of the relaxed clean slab and the free adsorbate, so that a negative one means binding. It has no zero-point, thermal or spin–orbit term.", "method": "Plane-wave PAW DFT, with a dipole correction and Gaussian smearing of 0.2 eV, extrapolated to none. r²SCAN+rVV10 relaxed the slabs at a cutoff of 570 eV with a shifted 3×3 mesh. rev-vdW-DF2 and vdW-DF2 each relaxed the lowest structure and its references again, with no search of its own (so a looser form may be lower in it) and with the slab scaled to its own lattice, at 510 eV (570 for vdW-DF2). The free adsorbate is in a box, at Γ with 0.01 eV of smearing, relaxed from a conformer that the learned potential OrbMol chose. The DFT code's cutoffs are the middle of a smooth edge, and its single points have its search for lower electronic states. The slab's runs have no spin.", "slab": "The slab was cut from the bulk crystal, with 3 Si–Co–Si trilayers. The lowest is held at the bulk's places. Its cell has 54 Si and 27 Co, and one adsorbate on one side, which is 0.91 per nm².", "search": "The learned potential PET-MAD with D3 and another learned potential proposed poses from 240 starts and 48 further moves. DFT took a few steps in 16 trials, and went on to relax 10. The search was for the whole molecule, and didn't look for its reactions, whose products may lie much lower. Whichever whole structure was lowest was relaxed further, with a tolerance of 0.005 eV/Å, and 1 that then reacted was dropped, with any similar ones. Starts were put in contact, so a barrier may lie between the gas and a structure here.", "known_errors": "This sort of face wasn't checked against measurements. On others r²SCAN+rVV10 mostly bound small adsorbates too strongly, with mean errors of 23% for atoms, radicals and CO on bare metals, 31% for other molecules there and 41% on bare conducting compounds. Against the RPA on its own structures, on Cu, Ru, Mo and TiN, r²SCAN+rVV10 bound molecules more strongly by 0.42 eV on average (44%, in 38 cases), and atoms and radicals by 0.45 eV (12%, in 17). rev-vdW-DF2 did so by 21% and 13%. In 70 random cases, two searches that were at least as thorough as this one differed by over 0.05 eV in five (by up to 1.2 eV, or about 50%), and in a sixth only one of them found a minimum with the molecule whole. So a lower structure is missed in a few per cent or more. In 25 cases, 1.3 to 2 times the area moved the energy by 0.02 eV on average (1%), and 0.19 at most. On ten metallic faces two more held layers moved CO's and O's energies by 0.06 eV on average (2%), and by 0.13 at most.", "notes": ["The energies count from a single molecule, but its vapour can be largely dimers or larger clusters, from which it would bind less strongly."], "outcome": "Each start reacted when DFT relaxed it, or ended in or near a structure that reacted when it was relaxed further, so there is no value for the whole adsorbate. The rest is for the lowest product of those starts or of the same at other sites, which needn't be the lowest that there is.", "energy_of_that_product_eV": {"r²SCAN+rVV10": -3.64, "rev-vdW-DF2": -3.03, "vdW-DF2": -1.6}, "agreement": "The 3 functionals agree on the sign. They span 2.04 eV, or 56% of r²SCAN+rVV10's value.", "in_r²SCAN+rVV10": {"geometry": {"about": "A bond here is a distance within 0.4 Å of the sum of two covalent radii, or 0.3 Å with H.", "binding": "It is split into CH3Al (bonded to the surface's Co and Si), H (bonded to the surface's Co and Si) and CH3 (bonded to the surface's Si). Within the adsorbate 1 Al–H and 1 Al–C bonds opened.", "bonds_to_the_surface": {"adsorbate H (which had bonds to 1 Al) to surface Co": {"ang": [1.59], "bond_index_ICOBI": [0.25]}, "adsorbate C (which had bonds to 1 Al and 3 H) to surface Si": {"ang": [1.89], "bond_index_ICOBI": [0.9]}, "adsorbate Al (which had bonds to 2 C and 1 H) to surface Si": {"ang": [2.52, 2.57, 2.58], "bond_index_ICOBI": [0.59, 0.51, 0.51]}, "adsorbate Al (which had bonds to 2 C and 1 H) to surface Co": {"ang": [2.7, 2.7, 2.72], "bond_index_ICOBI": [0.19, 0.18, 0.17]}, "adsorbate H (which had bonds to 1 Al) to surface Si": {"ang": [1.69], "bond_index_ICOBI": [0.49]}}, "height_of_its_lowest_Al_over_the_outermost_Si_ang": 1.2, "largest_move_in_the_slab_but_for_H_ang": {"Co": 0.23}, "shortest_distance_to_its_periodic_images_ang": 4.39}, "rVV10's_term_within_the_whole_eV": -0.37, "bader_charges_e": {"net_on_the_adsorbate's_atoms": 0.36, "at_its_closest_bonds_before_and_after": {"adsorbate C (which had bonds to 1 Al and 3 H)": [-0.76, -0.71], "surface Co": [-1.02, -0.86], "adsorbate Al (which had bonds to 2 C and 1 H)": [2.32, 2.18], "adsorbate H (which had bonds to 1 Al)": [-0.77, -0.47]}}, "dipole_of_the_free_adsorbate_debye": 0.69, "work_function_clean_and_covered_eV": [5.33, 4.86], "d_band_centre_of_the_clean_site_from_the_fermi_level_eV": {"Co": -1.27}, "other_relaxed_structures": [{"binding": "It is split into CH3Al (bonded to the surface's Co and Si), H (bonded to the surface's Co) and CH3 (bonded to the surface's Si). Within the adsorbate 1 Al–H and 1 Al–C bonds opened.", "energy_from_the_same_zero_eV": -3.35}], "structure": {"about": "In Å, from the slab's nearest atom, with z along the outward normal.", "cell_ang": [[11.259, 0.0, 0.0], [-5.629, 9.75, 0.0], [0.0, 0.0, 29.0]], "adsorbate": ["Al -0.01 -2.16 1.62", "H 0.01 0.86 1.34", "C -0.04 -2.06 3.57", "H 0.97 -2.08 3.97", "H -0.59 -2.91 3.98", "H -0.53 -1.15 3.90", "C -3.84 -4.29 2.34", "H -3.84 -3.26 2.72", "H -4.75 -4.79 2.67", "H -2.97 -4.81 2.73"], "nearest_atoms_of_the_slab": ["Co 0.00 0.00 0.00", "Si 0.00 2.27 0.39", "Si -3.75 -4.26 0.45", "Si -0.01 -4.40 0.45", "Si -1.99 -1.01 0.44", "Si 1.98 -1.00 0.46", "Co 1.80 -3.16 -0.13", "Co -1.78 -3.14 -0.20", "Si 0.01 -2.06 -1.12", "Si 1.85 1.12 -1.01", "Si -1.86 1.14 -0.99", "Co -5.66 -3.16 -0.33", "Co -3.77 -6.46 -0.33", "Co -1.87 3.32 -0.21", "Si -7.53 -4.25 0.39", "Si -5.64 -1.01 0.39", "Si -1.89 -7.52 0.38", "Si -5.63 -5.32 -1.01", "Si -3.73 -2.13 -0.98", "Si -0.01 0.07 -2.47"]}}, "as_the_other_functionals_relaxed_it": {"rev-vdW-DF2": {"lattice_longer_by_percent": 0.8, "bond_from_its_C_to_Si_ang": 1.9}, "vdW-DF2": {"lattice_longer_by_percent": 3.1, "bond_from_its_C_to_Si_ang": 1.92}}, "orbital_levels_from_the_vacuum_eV": {"about": "An empty level within 1.2 eV of the vacuum is left out.", "r²SCAN+rVV10": {"free_adsorbate": {"highest_filled": -6.74, "lowest_empty": -1.21}}}, "runs_below": "They are those on the slab with its adsorbate, and any that ran out of memory. The references' had like inputs, and are left out with their warnings. The first steps were stopped after six on purpose, which the DFT code can call a failure.", "run_times": ["relaxations with a learned potential, and not DFT (91 atoms): 33 s on one shared H100.", "search for poses with the learned potential PET-MAD-S 1.6.0 and D3 (91 atoms): 1,321 s on 16 vCPUs (AMD EPYC).", "r²SCAN+rVV10 first steps from several poses in the DFT code, 4 runs (91 atoms): 1,147 to 1,728 s each on 8 vCPUs (AMD EPYC).", "r²SCAN+rVV10 relaxation, 11 runs (91 atoms): 122 to 2,513 s each on 8 vCPUs (AMD EPYC, Intel Xeon).", "r²SCAN+rVV10 single point, 4 runs (91 atoms): 254 to 1,227 s each on 8 vCPUs (AMD EPYC, Intel Xeon).", "rev-vdW-DF2 relaxation (91 atoms): 530 s on 8 vCPUs (AMD EPYC).", "rev-vdW-DF2 single point (91 atoms): 129 s on 8 vCPUs (AMD EPYC).", "vdW-DF2 relaxation (91 atoms): 505 s on 8 vCPUs (AMD EPYC).", "vdW-DF2 single point (91 atoms): 153 s on 8 vCPUs (AMD EPYC)."]}